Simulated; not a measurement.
{"formula": "Ti4AlC2P", "space_group": "P-6m2", "property": "relaxed structure and formation energy", "method": {"name": "r²SCAN", "program": "dft", "known_error": "On alloys and other crystals with few anions or none in our tests, it missed measured formation enthalpies by 0.05 eV per atom and volumes by 1.5% on average. Its competing phases and elements may have used any of our builds. Put on one zero, their energies agreed within 0.13 meV per atom in nine of ten, but about one magnetic run in fifty ended in another state."}, "notes": ["A learned potential took the relaxation's first steps, and DFT finished it. No distortion of lower symmetry was looked for, except any that an order of spins or orbitals brings, so the crystal may be unstable against one.", "The hull is built from a list of measured and predicted phases of these elements, in the same method. Most of those were relaxed by a learned potential and then loosely by DFT, which in a few left the potential's cell as it was.", "In our tests the cohesive energies of 22 transition metals missed by 0.4 eV per atom on average, and a compound carries its elements' errors in proportion.", "The states at the Fermi level are averaged over about 0.1 eV.", "A label such as Ti1 counts that element's sites, in the structure's order.", "Our list of phases has no other structure of this formula, so none was compared."], "values": {"formation_energy_eV_per_atom": -0.942, "energy_above_hull_meV_per_atom": 62, "cohesive_energy_eV_per_atom": 6.06, "band_gap_eV": 0.0, "states_at_fermi_level_per_eV_per_atom": 0.51, "unenhanced_sommerfeld_coefficient_mJ_per_K2_per_mol_of_atoms": 1.21, "density_g_per_cm3": 4.28, "volume_Å3_per_atom": 13.26, "magnetic_order": "none", "dimensions_of_bonding": 3, "is_polar": false, "nearest_neighbours_Å": {"Ti–C": 2.12, "Ti–P": 2.5, "Ti–Al": 2.89}, "neighbours": {"Ti1": "3 C at 2.15 Å, 3 P at 2.50 Å and 10 Ti (3 at 2.93, 6 at 3.12 and 1 at 3.48 Å) [TiC₃P₃ octahedron, angles 77 to 95°]", "Ti2": "3 C at 2.12 Å, 3 Al at 2.89 Å and 9 Ti (3 at 2.93 and 6 at 3.12 Å)", "Al": "6 Ti at 2.89 Å and 6 Al at 3.12 Å [anticuboctahedron]", "C": "6 Ti (3 at 2.12 and 3 at 2.15 Å)", "P": "6 Ti at 2.50 Å"}, "lowest_mixture_of_other_formulas": [{"formula": "Ti6C4P", "space_group": "Cmcm", "share_of_atoms": 0.688, "formation_energy_eV_per_atom": -1.081, "structure_is_from": "Alexandria"}, {"formula": "TiAl3", "space_group": "I4/mmm", "share_of_atoms": 0.167, "formation_energy_eV_per_atom": -0.44}, {"formula": "Ti3P2", "space_group": "Pnma", "share_of_atoms": 0.104, "formation_energy_eV_per_atom": -1.274, "structure_is_by_analogy": true}, {"formula": "TiP", "space_group": "P6_3/mmc", "share_of_atoms": 0.042, "formation_energy_eV_per_atom": -1.314, "structure_is_from": "the Materials Project"}], "energy_above_that_mixture_meV_per_atom": 62}, "structure": {"cell": {"a": 3.117, "c": 12.607}, "sites": [["Ti", "2g", 0, 0, 0.3621], ["Ti", "2h", "1/3", "2/3", 0.1792], ["Al", "1a", 0, 0, 0], ["C", "2i", "2/3", "1/3", 0.2682], ["P", "1d", "1/3", "2/3", 0.5]], "relaxed_in": "r²SCAN", "before_relaxation": {"source": "a calculated one from the Open Quantum Materials Database", "space_group": "P-6m2", "cell": {"a": 3.119, "c": 12.639}, "sites": [["Ti", "2g", 0, 0, 0.3611], ["Ti", "2h", "1/3", "2/3", 0.178], ["Al", "1a", 0, 0, 0], ["C", "2i", "2/3", "1/3", 0.267], ["P", "1d", "1/3", "2/3", 0.5]]}}, "notes_on_the_results": {"notes": ["Through its 3 C and 3 P, Ti1 shares a face with 1 Ti, edges with 9 Ti, and corners with 9 Ti (Ti–C/P–Ti 138 to 179°). Through its 3 C, Ti2 shares edges with 3 Ti, and corners with 9 Ti (Ti–C–Ti 95 to 179°). That count leaves out Al.", "The formation energy is relative to ω-Ti (lower in r²SCAN than its usual form), fcc Al, graphite and black P (measured enthalpies usually start from red P or else from white P, which lies higher).", "No lower state came from starting with parallel or opposed spins."]}, "run_times": {"relaxation_and_ground_state": ["The learned potential PET-MAD, first guess at the structure, which DFT may not use (8 atoms): 15 s on 4 vCPUs (AMD EPYC).", "r²SCAN single point, 11 runs (8 atoms): from 6 s (363 k-points, light settings) to 13 s (1,024 k-points) on 4 vCPUs (AMD EPYC), summing to 1.7 min.", "r²SCAN single point, 2 runs (16 atoms, spin-polarised, light settings): 11 s (216 k-points) and 14 s (288 k-points) on 16 vCPUs (AMD EPYC).", "r²SCAN relaxation (8 atoms, 432 k-points, 6 steps): 18 s on 4 vCPUs (AMD EPYC).", "r²SCAN relaxation (8 atoms, 1,024 k-points, 5 steps): 11 s on 16 vCPUs (AMD EPYC).", "r²SCAN single point with band energies (8 atoms, 676 k-points, bands at 204 k-points): 19 s on 4 vCPUs (AMD EPYC).", "Together these used 20 vCPU-minutes."]}}